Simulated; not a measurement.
{"formula": "CrPO2", "space_group": "P2/c", "property": "altermagnetism and spin splitting", "method": {"name": "r²SCAN+U (U = 1 eV on Cr)", "program": "dft", "known_error": "Its classing of a given order agreed with a second analysis for all 137 antiferromagnets in our tests, so it is as sure as the calculated order and structure."}, "notes": ["In the calculated order, spins are opposed in all of the Cr–Cr pairs at 2.88 Å and in none at 2.98 Å. The real crystal's pattern can be another.", "The remaining notes are on the crystal's structure and ground state.", "r²SCAN+U can choose the wrong magnetic order, or give one to a crystal that really has none."], "caution": "The crystal's structure or ground state is in some doubt; see the notes after the results.", "values": {"is_altermagnet": false, "largest_spin_moment_within_a_sphere_μB": 2.39}, "structure": {"cell": {"a": 6.327, "b": 2.873, "c": 5.105, "beta": 106.2}, "sites": [["Cr", "2e", 0, 0.2318, 0.25], ["P", "2f", 0.5, 0.6462, 0.25], ["O", "4g", 0.1726, 0.277, 0.6397]], "relaxed_in": "r²SCAN+U (U = 1 eV on Cr)", "starting_structure": "a calculated one from the Alexandria database"}, "ground_state": {"method": "r²SCAN+U", "program": "dft", "energy_above_hull_meV_per_atom": 444, "magnetic_order": "antiferromagnetic"}, "notes_on_the_results": {"notes": ["It isn't an altermagnet, since a translation takes one spin's atoms to the other's, which makes the two spins' bands the same at every k-point. None of the orders that were searched is one.", "The remaining notes are on the crystal's structure and ground state.", "The crystal's relaxation began in space group R-3m with 4 atoms in the primitive cell, and didn't keep that symmetry.", "Another structure of this formula, one from Alexandria in space group C2/m, lies 107 meV per atom below the crystal.", "Against the structure on which the magnetic orders were first compared, the lowest one's relaxation strains the crystal by up to 2.3% and shifts atoms by up to 0.31 Å.", "The crystal comes out as a metal with its U, which suits insulators: a U favours moments, and an order of charges or orbitals that would open a gap can be missed."]}}